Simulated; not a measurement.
{"formula": "Rb2SnCl2F2", "space_group": "I4/mmm", "property": "refractive index and optical absorption", "method": {"name": "r²SCAN+rVV10 by independent particles, moved to HSE06's gap, without excitons, local fields, phonons or spin–orbit coupling", "program": "dft", "known_error": "In our tests on 54 crystals with direct gaps over 1.2 eV, it missed the refractive index measured below the gap by 3% on average, while Abbe numbers were about a quarter too high, and absorption near the edge was often only half the measured."}, "notes": ["The onsets share the error of HSE06's gap. In our tests on 31 oxides and halides of Zn, Cd, Ga, In, Ge, Sn or Sb, HSE06's gap was nearly always narrower than the measured one, by 0.55 eV on average.", "Coordinates of k are in the reciprocal axes of the conventional cell.", "The remaining notes are on the crystal's structure and ground state.", "The gap of a halide in r²SCAN+rVV10 is typically 25 to 35% too narrow, by our tests.", "With spin–orbit coupling a gap in r²SCAN+rVV10 is usually too narrow, so it needn't be nearer the real one than the gap without."], "caution": "Some of these results are doubtful; see the notes after them.", "values": {"refractive_index_at_long_wavelengths": 1.78, "electronic_permittivity": 3.17, "refractive_index_at_589_nm": 1.85, "refractive_index_at_589_nm_by_polarisation": {"across c": 1.82, "along c": 1.92}, "birefringence_at_long_wavelengths": 0.108, "birefringence_at_589_nm": 0.106, "abbe_number": 13, "onset_of_direct_absorption_at_1_per_μm_eV": 3.16, "onset_above_band_gap_eV": 0.0, "onset_of_direct_absorption_at_10_per_μm_eV": 3.4, "direct_absorption_at_589_nm_per_μm": 0, "efficiency_of_an_ideal_solar_cell_0.5_μm_thick_by_direct_absorption_percent": 3.0}, "structure": {"cell": {"a": 4.672, "c": 16.606}, "sites": [["Rb", "4e", 0, 0, 0.3675], ["Sn", "2a", 0, 0, 0], ["Cl", "4e", 0, 0, 0.1714], ["F", "4c", 0, 0.5, 0]], "relaxed_in": "r²SCAN+rVV10", "starting_structure": "a calculated one from the Alexandria database"}, "ground_state": {"method": "r²SCAN+rVV10", "program": "dft", "energy_above_hull_meV_per_atom": 72, "magnetic_order": "none"}, "notes_on_the_results": {"notes": ["Every transition is moved up by 0.61 eV, which makes the least direct gap 3.16 eV, as in HSE06. That is also its band gap.", "The transition across r²SCAN+rVV10's least direct gap, at the zone-boundary point k = (0.5, 0.5, 0), is allowed: its Kane energy 2|p|²/m is 2.14 eV, as a mean over polarisations (3.2 across c and 0.00 along c).", "Some polarisation reaches 1 per μm at 3.16 eV, and at 3.91 eV all of them do, a spread of 0.75 eV. By axis, it is first reached at 3.16 eV across c and 3.91 eV along c.", "Up to 10 eV, the mean ε₂, smoothed by 0.1 eV, has peaks of 2.3 at 4.7 eV, 2.7 at 5.4 eV, 2.2 at 7.6 eV and 2.8 at 9.6 eV.", "Sunlight (AM1.5G) offers 1.2 mA/cm² above the band gap of 3.16 eV, of which a film 500 nm thick on a mirror, with no reflection at its front, absorbs 1.1. With only the radiative loss of a perfect absorber with that gap, a film's efficiency would be 3.0%.", "Spin–orbit coupling, which is left out, narrows the least direct gap by 0.15 eV, and may move the onsets by as much."]}, "run_times": {"this_property": ["HSE06 single point with band energies (7 atoms, 75 k-points, bands at 3 k-points): 17 s on 16 vCPUs (Intel Xeon).", "r²SCAN+rVV10 single point with independent-particle optics (7 atoms, 100 k-points, 50-point k-mesh for the optics, 64 bands, k·p interpolation between the k-points): 44 s on 4 vCPUs (Intel Xeon).", "r²SCAN+rVV10 single point with independent-particle optics (7 atoms, 100 k-points, 1 k-point for the optics, 15 empty bands): 19 s on 4 vCPUs (Intel Xeon).", "Together these used 8.7 vCPU-minutes."]}}